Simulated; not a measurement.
{"formula": "H3PO4", "space_group": "P2_1/c", "property": "relaxed structure and ground state", "method": {"name": "BLYP", "program": "dft", "in_general": "The crystal is relaxed with density functional theory in a plane-wave PAW code, using BLYP, a GGA functional, with spin. DFT starts from a learned potential's guess (PET-MAD or PET-OMat) where that lies near the starting structure, and from the starting structure too where the guess goes far. A few collinear magnetic orders are tried wherever a moment survives, and the relaxation keeps the starting symmetry unless such an order lowers it. All this is at 0 K, for perfectly ordered crystals, without zero-point energy, spin–orbit coupling, a Hubbard U or long-range dispersion forces."}, "caution": "Some of these results are doubtful; see the notes after them.", "values": {"volume_Å3_per_atom": 18.67, "density_g_per_cm3": 1.09, "formation_energy_eV_per_atom": -1.47, "band_gap_eV": 6.01, "least_direct_gap_eV": 6.01, "magnetic_order": "none"}, "structure": {"cell": {"a": 6.125, "b": 4.894, "c": 19.937, "beta": 89}, "sites": [["H", "4e", -0.0141, 0.1468, 0.2948], ["H", "4e", 0.1695, 0.0408, 0.8596], ["H", "4e", 0.4146, -0.0402, 0.6993], ["P", "4e", 0.2577, 0.653, 0.8128], ["O", "4e", 0.1254, 0.1246, 0.3212], ["O", "4e", 0.2344, 0.7221, 0.2436], ["O", "4e", 0.1719, 0.6556, 0.3711], ["O", "4e", 0.502, 0.0814, 0.6682]], "relaxed_in": "BLYP", "starting_structure": "a calculated one from the Materials Project", "before_relaxation": {"space_group": "P2_1/c", "cell": {"a": 5.748, "b": 4.732, "c": 11.495, "beta": 95.8}, "sites": [["H", "4e", 0.0158, 0.1349, 0.3232], ["H", "4e", 0.2243, 0.0757, 0.9522], ["H", "4e", 0.3652, 0.0075, 0.6711], ["P", "4e", 0.2914, 0.6886, 0.8609], ["O", "4e", 0.1715, 0.1027, 0.3732], ["O", "4e", 0.2171, 0.6781, 0.2443], ["O", "4e", 0.2274, 0.6299, 0.4655], ["O", "4e", 0.4427, 0.1413, 0.618]]}}, "notes_on_the_results": {"notes": ["Relaxed H₃PO₄: space group P2_1/c, 32 atoms in the primitive cell, 18.67 Å³ per atom, 1.09 g/cm³", "Neighbours: H1 and H3 have 1 O at 1.01 to 1.02 Å, and face 1 O at 1.61 to 1.66 Å (O–H···O 170 to 173°). H2 has 1 O at 0.99 Å, and faces 1 O at 1.83 Å (O–H···O 166°). P has 4 O at 1.52 to 1.59 Å. O1, O3 and O4 have 1 H at 0.99 to 1.02 Å and 1 P at 1.57 to 1.59 Å. O2 has 1 P at 1.52 Å.", "The strongest bonds, judged by their lengths, form separate H₃PO₄ groups, and the shortest contact between those is H–O at 1.61 Å. Between atoms other than H it is O–O at 2.62 Å.", "DFT ends in this structure from a learned potential's guess, which lay near the starting structure.", "Formation energy: −1.470 eV per atom, from H₂ molecules, black P (space group Cmce; measured enthalpies usually start from red P or else from white P, which lies higher) and O₂ molecules.", "Magnetism: no moments survive from a start with parallel spins.", "Band gap (BLYP): 6.01 eV, direct, at Γ."], "on_the_method": {"caveats": ["Its layers, chains or molecules are all but unbound in this functional, so its volume probably depends on where the relaxation stopped."]}}, "run_times": {"this_calculation": ["The learned potential PET-MAD, first guess at the structure, which DFT may not use (32 atoms): 15 s on 4 vCPUs (Intel Xeon).", "BLYP single point (32 atoms, 32 k-points, spin-polarised): 34 s on 4 vCPUs (Intel Xeon).", "BLYP relaxation, unconverged (32 atoms, 32 k-points, 30 steps): 33 s on 16 vCPUs (AMD EPYC).", "BLYP relaxation, 2 runs (32 atoms, 2 steps): 4 s (16 k-points) and 8 s (60 k-points) on 16 vCPUs (AMD EPYC).", "BLYP single point with band energies (32 atoms, 16 k-points, bands at 68 k-points): 10 s on 16 vCPUs (Intel Xeon).", "BLYP single point with band energies (32 atoms, 16 k-points, bands at 10 k-points): 40 s on 4 vCPUs (Intel Xeon).", "Together these used 21 vCPU-minutes."]}}